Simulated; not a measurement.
{"formula": "K2ReH9", "space_group": "P-62m", "property": "the paramagnet's gap, local moments and mass enhancement, from its d electrons' repulsion", "method": {"name": "DFT+DMFT, starting from the crystal as relaxed in r²SCAN", "program": "w2dynamics 1.1.5; Quantum ESPRESSO 7.5; TRIQS 4.0.2", "settings": {"double_counting": "fixed", "kelvin": 600, "anion_u": true}, "run_in": "r²SCAN+DMFT at 600 K with a fixed double counting", "by_quantity": ["band gap: r²SCAN+DMFT at 600 K with a fixed double counting, paramagnetic"], "in_general": "Dynamical mean-field theory solves open d shells' density–density repulsion by quantum Monte Carlo, without magnetic order, spin–orbit coupling or correlations between atoms. It starts from DFT, with a fixed U lowering anions' p levels. U is from linear response (±0.5 eV), and J 70% of the atom's. Gaps are mostly within 1 eV of measurement (Fe₂O₃'s is nearly doubled), γ within about threefold. Some Mott insulators stay metallic. Its bands are r²SCAN's, or PBEsol's if that loop fails, lets a d count run away or loses a high spin. In our tests its gaps on r²SCAN's and PBEsol's bands differed by up to about 0.8 eV, either way. On r²SCAN's its γ was lower in 9 of 10 metals, typically by 15%, and so further below measurement in 8. On r²SCAN's bands over a third of the high-spin oxides of Mn, Fe and Co didn't settle, and so got no values. On PBEsol's, the fluoride MnF₂'s gap is 2 to 4 eV too narrow. Quantum ESPRESSO gives the bands and U. TRIQS gives the orbitals and lattice sums, and w2dynamics the Monte Carlo, which TRIQS repeats. Our own scripts run the loop, fit the self-energy, and derive gaps, masses and γ.", "caveats": ["A broad band may give none, though it holds many states. The gap is found from a self-energy that is continued from imaginary frequencies, so gaps that differ by under about 0.4 eV may differ only by noise.", "Hund's coupling, the double counting and the use of a U on anions were chosen here to suit measured gaps, masses and heat capacities, perhaps including this crystal's."]}, "values": {"paramagnet's_state_by_DMFT_(insulator_semimetal_bad_metal_damped_metal_or_Fermi_liquid)": "insulator", "paramagnet's_gap_by_DMFT_in_eV": 5.7, "magnetic_ions'_share_of_the_states_at_the_poorer_edge_of_the_gap_by_DMFT_taken_as_0_if_there_is_no_gap_or_a_wide_band_sets_it_in_%": 0, "mass_enhancement_by_DMFT": null, "electronic_heat_capacity_coefficient_γ_by_DMFT_per_formula_unit_in_mJ/(mol_K²)": null, "paramagnet's_largest_lasting_local_moment_along_one_axis_by_DMFT_in_μB": 0, "largest_instantaneous_local_moment_along_one_axis_by_DMFT_in_μB": 1.61}, "structure": {"cell": {"a": 9.508, "c": 5.516}, "sites": [["K", "3f", 0.408, 0, 0], ["K", "3g", 0.7372, 0, 0.5], ["Re", "1a", 0, 0, 0], ["Re", "2d", "1/3", "2/3", 0.5], ["H", "3f", 0.8241, 0, 0], ["H", "6i", 0.1271, 0, 0.2155], ["H", "6k", 0.1435, 0.51, 0.5], ["H", "12l", 0.2228, 0.6909, 0.2786]], "relaxed_in": "r²SCAN", "starting_structure": "a measured one from the Crystallography Open Database"}, "notes_on_the_results": {"notes": ["DFT+DMFT of the paramagnet at 600 K, by w2dynamics and TRIQS on Quantum ESPRESSO's r²SCAN bands without spin (with a GGA's pseudopotentials). The d shells have U from linear response in PBEsol and J at 70% of the free atom's: 3.0 and 0.53 eV for Re1; 3.0 and 0.53 eV for Re2. Spin–orbit coupling is left out, though in Re it can decide the state. The double counting is fixed at the bands' own d counts, which holds the shells near those, in place of the density's feedback.", "The paramagnet is an insulator, with a gap of 5.7 eV, where the bands have a gap of 5.7 eV. In their nearest 0.5 eV, the main bodies of states are 5% Re1 d and 26% Re2 d on the filled side and 13% Re1 d and 15% Re2 d on the empty one.", "Re1's d shell holds 6.30 electrons with its share of the bonds (6.27 in the bands), and that number fluctuates by ±1.24. Electrons in each orbital, lowest level first (x lies along a, and z at right angles to a and b): dxz and dyz 1.21 × 2; dx²−y² and dxy 1.27 × 2; dz² 1.32.", "Re1's moment is 1.61 μB at any instant, as a root mean square along one axis, and 0.00 μB of that lasts rather than being screened. Its d states peak at about −4.7, −3.4 and +3.1 eV from the middle of the gap.", "Re2's d shell holds 6.34 electrons with its share of the bonds (6.30 in the bands), and that number fluctuates by ±1.23. Electrons in each orbital, lowest level first (x lies along a, and z at right angles to a and b): dxz and dyz 1.23 × 2; dx²−y² and dxy 1.28 × 2; dz² 1.32.", "Re2's moment is 1.60 μB at any instant, as a root mean square along one axis, and 0.00 μB of that lasts rather than being screened. Its d states peak at about −4.4, −3.1 and +4.7 eV from the middle of the gap. Peaks that lie over 1 eV away are rough, and may merge. A broad band may give none, though it holds many states. The gap is found from a self-energy that is continued from imaginary frequencies, so gaps that differ by under about 0.4 eV may differ only by noise."]}, "run_times": {"this_calculation": ["Quantum ESPRESSO, DFPT@PBEsol linear-response Hubbard U with its ground state (36 atoms, 2 perturbed atoms, coarse k- and q-meshes): 5.9 min on 16 vCPUs (AMD EPYC)."]}}